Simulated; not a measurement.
{"formula": "VF4", "space_group": "Pbam", "property": "band gap", "method": {"name": "HSE06, without phonons or spin–orbit coupling", "program": "dft", "known_error": "In our tests on 44 magnetic insulators of 3d metals, HSE06 missed the measured gap, mostly an edge of absorption, by 0.7 eV on average, and was usually too wide."}, "notes": ["The least direct gap is taken within one spin.", "HSE06's band edges were sought on its k-mesh, at points where the ground state's bands lie at or near their edges, and where its own levels pointed to a narrower gap. So a place that symmetry doesn't fix is usually taken from those bands, and is only rough.", "Excitations within a partly filled d shell can absorb light far below this gap.", "Coordinates of k are in the reciprocal axes of the conventional cell.", "The remaining notes are on the crystal's structure and ground state.", "r²SCAN+U+rVV10 can choose the wrong magnetic order, or give one to a crystal that really has none.", "A U can give moments to a compound with one d electron that really has none, as it does the metal SrVO₃, and VO₂, whose ions really pair."], "caution": "The crystal's structure or ground state is in some doubt; see the notes after the results.", "values": {"band_gap_eV": 4.0, "gap_type": "indirect", "valence_top_at": "near k = (0.45, 0.06, 0.18)", "conduction_bottom_at": "near k = (0.43, 0, 0.5)", "least_direct_gap_eV": 4.12, "least_direct_gap_at": "near k = (0.37, 0.04, 0.17)", "sizes_of_the_largest_moments_within_atomic_spheres_μB": {"V": 0.76}}, "structure": {"cell": {"a": 4.531, "b": 8.85, "c": 3.025}, "sites": [["V", "2a", 0, 0, 0], ["F", "4g", 0.2108, 0.3718, 0], ["F", "4h", 0.1759, 0.1031, 0.5]], "relaxed_in": "r²SCAN+U+rVV10 (U = 1 eV on V)", "starting_structure": "a calculated one from the Materials Project"}, "ground_state": {"method": "r²SCAN+U+rVV10", "program": "dft", "energy_above_hull_meV_per_atom": 50, "band_gap_eV": 2.17, "magnetic_order": "ferromagnetic", "kind_of_order_is_decided_in_this_method": false}, "notes_on_the_results": {"notes": ["Both edges belong to the majority spin.", "The remaining notes are on the crystal's structure and ground state.", "The crystal lies 50 meV per atom above another structure of this formula, a measured one (COD 1539645) in space group P2_1/c.", "The magnetic order is undecided, since the lowest states are too close to rank with confidence."]}, "run_times": {"this_property": ["HSE06 single point with band energies (10 atoms, 64 k-points, bands at 4 k-points, spin-polarised): 19 s on 16 vCPUs (Intel Xeon)."]}}